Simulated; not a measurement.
{"formula": "CsPbPuS3", "space_group": "P2_1/m", "property": "band gap", "method": {"name": "HSE06, without phonons or spin–orbit coupling", "program": "dft", "known_error": "We have no test on such magnets, and in our tests on four magnetic dioxides of actinides HSE06 missed the measured gap by 0.3 eV on average."}, "notes": ["The least direct gap is taken within one spin.", "Spin–orbit coupling, which is left out, may narrow this gap.", "In our tests on 186 insulators with lead, it took 0.3 eV off the gap in the median, and up to 1.4.", "HSE06 with spin–orbit coupling isn't set up here for magnets.", "Coordinates of k are in the reciprocal axes of the conventional cell.", "The remaining notes are on the crystal's structure and ground state.", "A partly filled 5f shell has several states in r²SCAN, and a calculation can end in one that is up to 0.1 eV per atom above the lowest, with another gap and another ranking of the magnetic orders.", "r²SCAN puts the filled 5f levels of plutonium too high and the empty ones too low, so the real gap may be much wider than r²SCAN's.", "The ground state's two gaps alone don't show whether spin–orbit coupling has inverted the bands.", "r²SCAN+rVV10 can choose the wrong magnetic order, or give one to a crystal that really has none."], "caution": "The crystal's structure or ground state is in some doubt; see the notes after the results.", "values": {"band_gap_eV": 1.96, "gap_type": "indirect", "valence_top_at": "Γ", "conduction_bottom_at": "zone-boundary point k = (0.5, 0, −0.5)", "least_direct_gap_eV": 2.03, "least_direct_gap_at": "zone-boundary point k = (0.5, 0, −0.5)", "band_gap_with_spin_orbit_eV": null}, "structure": {"cell": {"a": 8.194, "b": 4.119, "c": 12.009, "beta": 114.69}, "sites": [["Cs", "2e", 0.0952, 0.25, 0.1695], ["Pb", "2e", 0.2476, 0.25, 0.5262], ["Pu", "2e", 0.5979, 0.25, 0.1632], ["S", "2e", 0.1507, 0.25, 0.7177], ["S", "2e", 0.6513, 0.25, 0.9464], ["S", "2e", 0.5258, 0.25, 0.3708]], "relaxed_in": "r²SCAN+rVV10", "starting_structure": "a calculated one from the Alexandria database"}, "ground_state": {"method": "r²SCAN+rVV10", "program": "dft", "energy_above_hull_meV_per_atom": 54, "band_gap_eV": 0.64, "band_gap_with_spin_orbit_eV": 0.42, "magnetic_order": "ferromagnetic", "kind_of_order_is_decided_in_this_method": false}, "notes_on_the_results": {"notes": ["Both edges belong to the majority spin.", "The remaining notes are on the crystal's structure and ground state.", "The crystal's relaxation moved far from the starting structure.", "The ground state's moments on plutonium are the spins alone, without the orbital moments that spin–orbit coupling brings. The real moments on plutonium, and their order, may be quite different, or they may vanish.", "The magnetic order is undecided, since the lowest states are too close to rank with confidence."]}, "run_times": {"this_property": ["HSE06 single point with band energies, 2 runs (12 atoms, 18 k-points, bands at 9 k-points, spin-polarised): 11 to 13 min each on 16 vCPUs (Intel Xeon).", "PBEsol+U single point, 2 runs (12 atoms, 8 k-points, spin-polarised): 29 to 45 s each on 4 vCPUs (Intel Xeon).", "PBEsol+U search for the lowest filling of the orbitals (12 atoms, 8 k-points, spin-polarised, light settings): 3.1 min on 4 vCPUs (Intel Xeon).", "Together these used 6.7 vCPU-hours."]}}